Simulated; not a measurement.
{"formula": "Sr2PdCuIn4", "space_group": "Amm2", "property": "optical response and colour of a metal", "method": {"name": "r²SCAN", "program": "dft", "known_error": "In our tests on 21 metals, its reflectance near 633 nm missed the measured one by 4 percentage points in the median, but by 19 to 28 in copper, TiN and AuAl₂, and in an earlier test by 38 in VN."}, "notes": ["The spectrum is that of independent particles, without local fields or spin–orbit coupling. The free electrons' damping isn't calculated, but taken as 0.1 eV. The transitions between bands are smeared by 0.1 eV, and their lifetimes, which would smooth peaks and dips, are left out.", "A reflectance is a flat surface's at normal incidence, and the colour is that of its mirror reflection in daylight. They and ε are means over polarisations. The film is free-standing and has that mean ε, and the sunlight is AM1.5G. The sphere is far smaller than the wavelength, and a value for a range is a mean over photon energy. The dip is the lowest clear local minimum from 390 to 750 nm, and its place is only rough.", "The lowest plasmon is taken as the first energy at which ε₁ rises through zero with an ε₂ under 2, or under 5 if that zero is sharp. The strongest peak of energy loss can lie far higher. Over 8 eV ε₁ often grazes zero, so the plasmon can be many eV wide, and another zero could have counted. Its energy hasn't been tested against measurement."], "structure": {"cell": {"a": 7.804, "b": 4.466, "c": 11.335}, "sites": [["Sr", "2a", 0, 0, 0], ["Sr", "2b", 0.5, 0, 0.1126], ["Pd", "2a", 0, 0, 0.2775], ["Cu", "2b", 0.5, 0, 0.8318], ["In", "4c", 0.1989, 0, 0.7139], ["In", "4c", 0.3085, 0, 0.4008]], "relaxed_in": "r²SCAN", "starting_structure": "a calculated one from the Open Quantum Materials Database"}, "values": {"unscreened_plasma_energy_of_free_electrons_eV": 4.21, "least_unscreened_plasma_energy_over_polarisations_eV": 3.79, "polarisation_of_plasmon_and_onset": "along b", "lowest_plasmon_eV": 11.22, "interband_onset_eV": null, "reflectance_percent": {"450 nm": 55, "550 nm": 55, "633 nm": 52, "650 nm": 52}, "permittivity_at_633_nm": {"ε1": -1.5, "ε2": 16}, "dip_in_reflectance": {"wavelength_nm": 630, "reflectance_percent": 52}, "interband_ε2": {"0.5 eV": 48, "0.75 eV": 44, "1 eV": 33, "1.25 eV": 25, "1.5 eV": 21, "2 eV": 16, "3 eV": 13, "5 eV": 3.9}, "plasmonic_quality_−ε1/ε2_at_633_nm": 0.09, "colour_CIELAB": {"L*": 78, "a*": -1, "b*": -1, "C*": 1}, "sunlight_absorbed_by_an_opaque_piece_percent": 39, "daylight_through_a_10_nm_film_percent": 26, "width_of_hyperbolic_range_eV": 0.0, "absorption_of_a_small_sphere_in_water_um2_per_um3": {"400 to 700 nm": 18, "700 to 1350 nm": 6.2}, "mean_interband_ε2_from_800_to_2500_nm": 33}, "ground_state": {"method": "r²SCAN", "program": "dft", "energy_above_hull_meV_per_atom": 37, "magnetic_order": "none"}, "notes_on_the_results": {"notes": ["The free electrons' plasma energy is 4.21 eV (4.4 along a, 4.4 along b and 3.8 along c). The plasmon is given for light polarised along b, where the crystal conducts best. That polarisation's ε₁ first rises through zero at 1.78 eV, but with an ε₂ of 15 that is too damped to count as a plasmon. The lowest zero that is sharp, or has little loss, is the plasmon at 11.22 eV.", "For light polarised along b, the ε₂ of the transitions between bands is already over 1 at 0.3 eV, the lowest energy that is looked at, so no onset is given. A clear window, in which it stays under 1 just above the plasmon, is looked for only where the plasmon lies under 5 eV.", "At 633 nm, by axis, ε is −0.27 + 13i along a, 0.90 + 17i along b and −5.3 + 19i along c. Depending on the polarisation, it reflects 47% along a, 50% along b and 59% along c, a contrast of 12 points.", "The absorption of a small sphere of it in water has no strong, clear peak between 0.5 and 5 eV, but rises to 117 μm² per μm³ by 5 eV. The sphere's plasmon needs ε₁ near −3.5 and a small ε₂.", "From 1.79 eV to 2.20 eV, ε₁ is negative for one polarisation and positive for another, and that is the widest of several such stretches. But to count as hyperbolic it has to be larger in size than ε₂ in both, and no such range is 0.05 eV wide. Within that stretch it comes nearest at 2.04 eV, where ε is 0.79 + 15i along a, 1.0 + 17i along b and −6.0 + 19i along c."]}, "run_times": {"this_property": ["r²SCAN single point with independent-particle optics (8 atoms, 288 k-points, 144-point k-mesh for the optics, 127 bands, k·p interpolation between the k-points): 2.2 min on 4 vCPUs (AMD EPYC)."]}}